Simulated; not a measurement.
{"formula": "Nb9O21(PO4)", "space_group": "I-4", "property": "Seebeck coefficient against doping and temperature", "of": {"carriers": "electrons"}, "method": {"name": "Boltzmann equation at a constant relaxation time, on r²SCAN's bands with spin–orbit coupling", "program": "The DFT code and BoltzTraP2 26.3.1", "known_error": "In our only tests with gaps over 1 eV in r²SCAN, on three oxides and TiCoSb, whose gaps reach 2.2 eV, it fell short of all 14 measured coefficients, typically by a third. Our checks add no k-points between the lines that a note describes, so a value can occasionally be off by several times what they show, above all where many bands cross near an edge, as in a supercell."}, "notes": ["Each mass is that of one parabolic band with as many electrons and the same conductivity or Seebeck coefficient.", "The values without an axis are for grains of all orientations side by side.", "While one sign of carrier conducts, the coefficient depends on how the relaxation time changes with energy, and not on its length. The second set of values has scattering in proportion to the density of states, which in doped crystals missed measurements by more, nearly always falling short, and sometimes had the wrong sign.", "The highest power factor is sought among the dopings of 10¹⁷ to 10²¹ per cm³ that give the coefficient the carriers' own sign, and leave the Fermi level within 0.5 eV of the gap.", "Doping only moves the Fermi level in the static crystal's bands, which is crude at 10²¹ per cm³. Phonon drag and polarons are left out, and whether the crystal can be so doped or so heated isn't calculated.", "The remaining notes are on the crystal's structure and ground state.", "The gap in r²SCAN is typically 20 to 30% too narrow, by our tests."], "values": {"net_doping_per_cm3": [1e+18, 1e+19, 1e+20, 1e+21], "seebeck_coefficient_microvolt_per_K": {"300 K": [-663, -464, -268, -80], "600 K": [-723, -524, -326, -131], "900 K": [-763, -564, -366, -172]}, "seebeck_coefficient_with_scattering_by_density_of_states_microvolt_per_K": {"300 K": [-626, -428, -232, -46], "600 K": [-700, -502, -304, -120], "900 K": [-760, -561, -364, -182]}, "seebeck_coefficient_by_axis_microvolt_per_K": {"a": {"300 K": [-665, -467, -271, -86], "600 K": [-715, -516, -317, -112], "900 K": [-733, -535, -336, -129]}, "c": {"300 K": [-661, -463, -265, -75], "600 K": [-728, -529, -331, -142], "900 K": [-778, -580, -382, -192]}}, "conductivity_over_relaxation_time_1e18_per_ohm_m_s": {"300 K": [0.018, 0.18, 1.8, 14], "600 K": [0.013, 0.13, 1.3, 10], "900 K": [0.0099, 0.099, 0.97, 8.5]}, "conductivity_over_relaxation_time_by_axis_1e18_per_ohm_m_s": {"a": {"300 K": [0.01, 0.1, 1.0, 8.5], "600 K": [0.0072, 0.072, 0.7, 5.7], "900 K": [0.0051, 0.051, 0.5, 4.1]}, "c": {"300 K": [0.035, 0.35, 3.4, 26], "600 K": [0.024, 0.24, 2.4, 20], "900 K": [0.02, 0.2, 1.9, 17]}}, "fermi_level_above_the_conduction_band_bottom_eV": {"300 K": [-0.14, -0.08, -0.02, 0.07], "600 K": [-0.34, -0.22, -0.1, 0.05], "900 K": [-0.55, -0.37, -0.19, 0.01]}, "conductivity_mass_in_electron_masses": {"300 K": [1.5, 1.5, 1.6, 2.0], "600 K": [2.2, 2.2, 2.2, 2.7], "900 K": [2.8, 2.8, 2.9, 3.3]}, "seebeck_mass_in_electron_masses": {"300 K": [3.7, 3.7, 3.6, 2.8], "600 K": [3.0, 3.0, 2.9, 2.5], "900 K": [2.7, 2.7, 2.7, 2.5]}, "highest_power_factor_over_relaxation_time_1e10_W_per_m_K2_s": {"300 K": 16, "600 K": 21, "900 K": 25}, "doping_at_that_power_factor_per_cm3": {"300 K": 3e+20, "600 K": 5e+20, "900 K": 8e+20}, "seebeck_coefficient_at_that_power_factor_microvolt_per_K": {"300 K": -178, "600 K": -192, "900 K": -188}, "gap_of_these_bands_eV": 2.7}, "structure": {"cell": {"a": 15.671, "c": 3.823}, "sites": [["Nb", "2a", 0, 0, 0], ["Nb", "8g", 0.1093, 0.2181, -0.0068], ["Nb", "8g", 0.1131, 0.6709, -0.0036], ["P", "2c", 0, 0.5, 0.25], ["O", "2b", 0, 0, 0.5], ["O", "8g", 0.0106, 0.7198, -0.0097], ["O", "8g", 0.0508, 0.4352, 0.469], ["O", "8g", 0.053, 0.116, -0.0023], ["O", "8g", 0.1128, 0.252, 0.4912], ["O", "8g", 0.1554, 0.3553, -0.0095], ["O", "8g", 0.1753, 0.7799, 0.0175]], "relaxed_in": "r²SCAN", "starting_structure": "a measured one from the Crystallography Open Database"}, "ground_state": {"method": "r²SCAN", "program": "dft", "energy_above_hull_meV_per_atom": 0, "magnetic_order": "none"}, "notes_on_the_results": {"notes": ["The bands have a gap of 2.70 eV, against a gap of 2.70 eV without spin–orbit coupling.", "Within 0.3 eV of their bottom, the conduction bands have minima at a point near k = (0.99, 0, 0.26) (2 valleys), at the zone-boundary point k = (0.5, 0.5, 0) (2 valleys), at the zone-boundary point k = (1, 0, 0) (one valley, 0.05 eV higher), at a point near k = (0.91, 0.09, 0.06) (2 valleys, 0.19 eV higher) and further off at other points. Here k is in the reciprocal axes of the conventional cell. Valleys with a barrier of under 15 meV between them count as one. Where two bands cross, the interpolation can make the crossing look like a valley.", "The sums count the calculated bands' states within 1.2 eV of the band edges, with BoltzTraP2's limit on the Fermi function's argument (fd._FD_XMAX) set to 60. For the second set, our script finds the mean squared velocity at each energy in bins of 0.005 meV, on up to eight randomly shifted k-meshes.", "BoltzTraP2 interpolated the bands from 451 k-points that symmetry leaves distinct, and misses further points near the edges by about 1 meV. The crystal's lattice planes lie up to 11.1 Å apart, so each k-point near a band edge was put on a line of 16 across the zone, at right angles to those planes. As a check, the sums were repeated with lines of half as many, with other random shifts. That changes the given tables of Seebeck coefficients and conductivities by 1% or less, with a coefficient's size taken as at least 86 μV/K and at most 500."]}, "run_times": {"this_property": ["r²SCAN+SOC single point with band energies, 3 runs (35 atoms, 24 k-points): from 31 s (bands at 6 k-points) to 2.8 min (bands at 98 k-points) on 16 vCPUs (AMD EPYC), summing to 4.0 min.", "r²SCAN+SOC single point with band energies, 3 runs (35 atoms, 24 k-points): from 7.3 min (bands at 126 k-points) to 12 min (bands at 125 k-points) on 16 vCPUs (Intel Xeon), summing to 29 min.", "BoltzTraP2, band interpolation and Boltzmann transport, 2 runs (35 atoms, 46 bands): 41 s (183 irreducible k-points) and 49 s (451 irreducible k-points) on 4 vCPUs (AMD EPYC).", "BoltzTraP2, band interpolation and search for valleys (35 atoms, 46 bands, 81 irreducible k-points): 5 s on 4 vCPUs (Intel Xeon).", "Together these used 8.9 vCPU-hours."]}}